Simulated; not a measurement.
{"formula": "V3Cu2", "space_group": "I4/mmm", "property": "magnetic ordering temperature, exchange couplings and magnons", "method": {"name": "r²SCAN linear response, with a classical Monte Carlo", "program": "The DFT code and UppASD 6.0.2"}, "notes": ["The spins are turned slightly, with all the electrons free to relax, and the energy is mapped on E = −Σ J e·e over pairs of unit vectors, so a positive J favours parallel spins.", "The model leaves out anisotropy, which can hold a collinear order against a small gain.", "The Curie–Weiss temperature is much rougher than an ordering temperature, and can have the wrong sign where couplings compete.", "A coupling's neighbours are the number of such pairs that an atom of its first site has, on average.", "An element's sites are numbered as they come in the structure.", "The remaining notes are on the crystal's structure and ground state.", "r²SCAN can give a metal moments that are too large, or that the real one lacks, and can choose the wrong order."], "caution": "Some of these results are doubtful; see the notes after them.", "structure": {"cell": {"a": 3.024, "c": 13.973}, "sites": [["V", "2a", 0, 0, 0], ["V", "4e", 0, 0, 0.399], ["Cu", "4e", 0, 0, 0.2045]], "relaxed_in": "r²SCAN", "starting_structure": "a calculated one from the Open Quantum Materials Database"}, "values": {"neel_temperature_K": 431, "mean_field_temperature_K": 811, "curie_weiss_temperature_K": -327, "model_keeps_the_order": false, "magnon_bandwidth_meV": null, "mean_spins_by_hirshfeld_partitioning_μB": {"V2": 1.27}, "chief_couplings": [{"pair": "V2–V2", "distance_Å": 2.82, "neighbours": 1, "spins": "opposed", "J_meV": -53.7}, {"pair": "V2–V2", "distance_Å": 3.02, "neighbours": 4, "spins": "opposed", "J_meV": -9.4}, {"pair": "V2–V2", "distance_Å": 4.14, "neighbours": 4, "spins": "parallel", "J_meV": 19.9}, {"pair": "V2–V2", "distance_Å": 4.28, "neighbours": 4, "spins": "parallel", "J_meV": 9.1}, {"pair": "V2–V2", "distance_Å": 4.68, "neighbours": 4, "spins": "half opposed", "J_meV": -5.4}, {"pair": "V2–V2", "distance_Å": 6.76, "neighbours": 4, "spins": "opposed", "J_meV": -5.7}, {"pair": "V2–V2", "distance_Å": 6.76, "neighbours": 4, "spins": "opposed", "J_meV": -4.0}]}, "ground_state": {"method": "r²SCAN", "program": "dft", "energy_above_hull_meV_per_atom": null, "magnetic_order": "antiferromagnetic"}, "notes_on_the_results": {"notes": ["The state that began with all its spins parallel has lost its moments, and lies 36 meV per spin above this order in r²SCAN, which is far less than parallel spins do in the model. So its spins don't follow the model, and none of these values can be relied on.", "In this calculation it is a metal. The spins of V2 are given the atoms' own moments, by Hirshfeld's partitioning, since the DFT code's figure for the moment that turns with each is much smaller, or of the other sign. The magnons depend on that choice, and are rough.", "All of one atom's couplings add up to: V2 +210 meV. In such a sum each counts as positive where it favours this order. The model fades them out between 12 and 24 Å, and each sum is of the faded ones, though the chief couplings are given whole. In the model, parallel spins lie 147 meV per spin above this order, with the structure held.", "Cooled in UppASD, the model ends in a spiral or canted state, 0.27 meV per spin below this order. That gain is 0.3% of the cooled state's energy. In that state the V2–V2 pairs at 4.68 Å that are opposed in this order have a mean cosine of 0.00, and the V2–V2 pairs at 4.68 Å that are parallel in this order have a mean cosine of 0.00.", "In a classical Monte Carlo (UppASD) the cooled state orders at 431 K, against 811 K in mean field. That state isn't the collinear order that was calculated, but is nearly level with it and has no net moment either, so its temperatures are taken for the crystal's. In one direction its order has next to no stiffness, since its layers or chains are hardly coupled or since couplings cancel, and a lone layer or chain of such spins never quite orders. So the Monte Carlo's figure is only an estimate: the temperature at which the order spreads across the finite sample that was simulated, or across one of its layers. Whether and where the real crystal orders would depend on its anisotropy and on quantum fluctuations, which are left out. Couplings that oppose this order cancel 34% of those that favour it. The Monte Carlo's figure is sensitive to errors in that share.", "The response is on a k-mesh of 768 points, with a smearing of 0.1 eV.", "A metal's distant couplings converge slowly. In our test on 142 metals of up to 16 atoms, by the force theorem, a k-mesh 1.5 times as fine, with the couplings faded out by 36 Å, changed the mean-field temperature by a median 1%. It changed those stiffnesses and magnon speeds that we would give as values by a median 3%, and one in ten by over 14%, and it reversed the order's stability against small turns in 9 of the metals.", "The remaining notes are on the crystal's structure and ground state.", "The energy above the hull isn't given, since it didn't pass our checks."]}, "run_times": {"this_property": ["r²SCAN single point (10 atoms, 160 k-points, spin-polarised, light settings): 14 s on 4 vCPUs (AMD EPYC).", "r²SCAN single point with exchange couplings (10 atoms, 768 k-points, spin-polarised): 33 min on 8 vCPUs (Intel Xeon).", "UppASD, classical Heisenberg Monte Carlo temperature scan with the model's ground state and spin waves (4 spins and 3,642 couplings per cell, supercells of some thousands of spins): 11 min on 4 vCPUs (AMD EPYC).", "Together these used 5.2 vCPU-hours."]}}